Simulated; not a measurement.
{"formula": "V3OF11", "space_group": "P2_1", "property": "magnetic ordering temperature, exchange couplings and magnons", "method": {"name": "r²SCAN+U+rVV10 (U = 1 eV on V) fit to collinear orders' energies, with a classical Monte Carlo", "program": "The DFT code and UppASD 6.0.2", "known_error": "On oxides and fluorides with a U it was mostly too low, and came within a quarter of the measured ordering temperature for 7 of 9 in our first test but only 1 of 11 in a second, where it gave 0.1 to 2 times the measured one, and it was far too high for a ferromagnetic iodide."}, "notes": ["The couplings are from the energies of collinear orders, with the relaxed crystal held. 25 runs were made, in cells of up to 60 atoms. The k-meshes have 15 to 32 points.", "The Curie–Weiss temperature is much rougher than an ordering temperature, and can have the wrong sign where couplings compete.", "A coupling's neighbours are the number of such pairs that an atom of its first site has, on average.", "With the same couplings, quantum spins S would have mean-field and Curie–Weiss temperatures (S + 1)/S times as large as these classical ones.", "With a U the couplings and magnons may still be too strong. Classical spins order too low, which can hide that in the temperature.", "An element's sites are numbered as they come in the structure.", "The remaining notes are on the crystal's structure and ground state.", "In our tests on five chlorides and bromides, the gap in r²SCAN with a U was up to 1.5 eV too narrow. We have tested no fluoride, whose gap may be several eV too narrow.", "r²SCAN+U+rVV10 can choose the wrong magnetic order, or give one to a crystal that really has none.", "A U can give moments to a compound with one d electron that really has none, as it does the metal SrVO₃, and VO₂, whose ions really pair."], "caution": "Some of these results are doubtful; see the notes after them.", "values": {"curie_temperature_K": 13, "mean_field_temperature_K": 30, "curie_weiss_temperature_K": -29, "model_keeps_the_order": true, "magnon_bandwidth_meV": 16, "mean_spins_with_what_they_induce_μB": {"V1": 1.0, "V3": 1.0}, "chief_couplings": [{"pair": "V1–V3", "distance_Å": 3.65, "neighbours": 1, "spins": "opposed", "J_meV": -2.04}, {"pair": "V1–V3", "distance_Å": 3.65, "neighbours": 1, "spins": "opposed", "J_meV": -1.99}, {"pair": "V1–V3", "distance_Å": 3.65, "neighbours": 1, "spins": "opposed", "J_meV": -1.81}, {"pair": "V1–V3", "distance_Å": 3.65, "neighbours": 1, "spins": "opposed", "J_meV": -1.77}, {"pair": "V1–V1", "distance_Å": 4.97, "neighbours": 2, "spins": "parallel", "J_meV": 0.02}, {"pair": "V1–V1", "distance_Å": 5.36, "neighbours": 2, "spins": "parallel", "J_meV": -0.08}, {"pair": "V1–V1", "distance_Å": 7.31, "neighbours": 2, "spins": "parallel", "J_meV": 0.05}, {"pair": "V3–V3", "distance_Å": 4.97, "neighbours": 2, "spins": "parallel", "J_meV": 0.06}, {"pair": "V3–V3", "distance_Å": 5.36, "neighbours": 2, "spins": "parallel", "J_meV": -0.04}, {"pair": "V3–V3", "distance_Å": 7.31, "neighbours": 2, "spins": "parallel", "J_meV": 0.01}]}, "structure": {"cell": {"a": 5.364, "b": 4.965, "c": 13.881, "beta": 98.45}, "sites": [["V", "2a", 0.0828, 0, 0.1664], ["V", "2a", 0.2854, 0.5607, 0.5091], ["V", "2a", 0.4171, 1.0002, 0.8336], ["O", "2a", 0.4534, 0.2224, 0.4634], ["F", "2a", 0.066, 0.8051, 0.5377], ["F", "2a", 0.0629, 0.8719, 0.0497], ["F", "2a", 0.1059, 0.1907, 0.7993], ["F", "2a", 0.1056, 0.1132, 0.2849], ["F", "2a", 0.217, 0.617, 0.3848], ["F", "2a", 0.2286, 0.6907, 0.8679], ["F", "2a", 0.2684, 0.3074, 0.1324], ["F", "2a", 0.2688, 0.3622, 0.611], ["F", "2a", 0.3961, 0.8712, 0.7169], ["F", "2a", 0.3976, 0.8071, 0.201], ["F", "2a", 0.4402, 0.1148, 0.952]], "relaxed_in": "r²SCAN+U+rVV10 (U = 1 eV on V)", "starting_structure": "a calculated one from the Materials Project"}, "ground_state": {"method": "r²SCAN+U+rVV10", "program": "dft", "energy_above_hull_meV_per_atom": 5, "magnetic_order": "ferrimagnetic"}, "notes_on_the_results": {"notes": ["They are fitted to E = −Σ J e·e over pairs of unit vectors, so a positive J favours parallel spins. There are 16 couplings, out to 9.2 Å, which take in those of longer bonds. Of the couplings, 6 are too small to tell from none, and taken as none. The fit has no separate term for 7 bonds within that reach, the shortest at 7.19 Å, so their couplings are either missing or taken in by others. The fit misses the energies by 0.00 meV per spin, where those energies span 7.6 meV per spin.", "All of one atom's couplings add up to: V1 +7.59, V3 +7.68 meV. In such a sum each counts as positive where it favours this order. In the model, parallel spins lie 7.6 meV per spin above this order, with the structure held.", "In the model this order is stable against every small turn, so no spiral, canting or other order lies lower.", "In one direction its order has next to no stiffness, since its layers or chains are hardly coupled or since couplings cancel, and a lone layer or chain of such spins never quite orders. So the Monte Carlo's figure is only an estimate: the temperature at which the order spreads across the finite sample that was simulated, or across one of its layers. Whether and where the real crystal orders would depend on its anisotropy and on quantum fluctuations, which are left out.", "The magnons are from linear spin-wave theory without anisotropy, and long waves travel at 6.1 km/s in the fastest direction. The long waves' speed in the slowest direction couldn't be settled.", "The remaining notes are on the crystal's structure and ground state.", "Its opposed V moments are equal, as in an antiferromagnet, and it counts as ferrimagnetic only because no symmetry relates their sites."]}, "run_times": {"this_property": ["r²SCAN+U+rVV10 single point, 25 runs (spin-polarised): from 15 s (30 atoms, 32 k-points) to 51 s (60 atoms, 16 k-points) on 16 vCPUs (AMD EPYC), summing to 15 min.", "UppASD, classical Heisenberg Monte Carlo temperature scan with the model's ground state and spin waves (4 spins and 20 couplings per cell, supercells of some thousands of spins): 37 s on 16 vCPUs (AMD EPYC).", "Together these used 4.1 vCPU-hours."]}}